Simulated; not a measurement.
{"formula": "SnO2", "space_group": "P4_2/mnm", "property": "point defect", "of": {"defect": "As on Sn's site"}, "method": {"name": "r²SCAN supercell at one k-point, searched from several starting structures in PBEsol, corrected for its size, and set against HSE06's band edges, with the energies of the states that are stable or nearly so from a larger supercell of 144 atoms", "program": "VASP 6.6.1, with our DFT code for the band edges and the permittivity, and pydefect 0.10.1 for the correction", "known_error": "Twenty donors' levels were 0.15 eV from measured ones on average, but the seven deeper than 0.1 eV were 0.4 off and the worst 1.4; formation energies were 0.5 eV off for Schottky and Frenkel pairs, nearly all in halides, and a like calculation of neutral oxygen vacancies was 0.8 eV off; those tests had no larger supercell."}, "notes": ["Charges from +1 to −1 were calculated, in a supercell of 72 atoms whose images lie 9.5 Å apart. There, at one mean-value k-point, away from Γ, VASP relaxed eleven defect structures with PBEsol, and then, with r²SCAN, the best at each charge that the defect held. A relaxation stops, often at its first step in the second functional, once it is predicted to gain under 4 meV more in the first or 8 meV in the second, and that gain is counted. One that runs out of steps may have up to 50 meV left. The size correction (after Kumagai and Oba) uses a static permittivity of 9.6 to 11.9 by axis.", "The remaining notes are on the crystal's structure and ground state.", "The gap of an oxide of Zn, Cd, In or tetravalent Sn in r²SCAN is often half the real one."], "caution": "Some of these results are doubtful; see the notes after them.", "structure": {"cell": {"a": 4.76, "c": 3.201}, "sites": [["Sn", "2a", 0, 0, 0], ["O", "4f", 0.3059, 0.3059, 0]], "relaxed_in": "r²SCAN", "starting_structure": "a measured one from the Crystallography Open Database"}, "values": {"host_band_gap_eV": 2.84, "stable_charges": [1, 0], "transition_levels": [{"charges": "+1/0", "above_valence_band_eV": 2.81, "below_conduction_band_eV": 0.02, "kind": "shallow donor"}], "formation_energy_with_fermi_level_at_valence_band_top_eV": {"+1": -1.77, "0": 1.05}, "formation_energy_with_fermi_level_in_mid_gap_eV": -0.35, "growth_for_these_energies": {"favours_the_defect": "most", "chemical_potentials_from_elements_at_0_K_eV": {"As": -1.19, "Sn": -2.97}, "in_equilibrium_with": ["solid As₂O₃ from the Materials Project", "solid SnAs₂O₇ (structure by analogy)"]}}, "ground_state": {"method": "r²SCAN", "program": "our DFT code", "energy_above_hull_meV_per_atom": 0, "magnetic_order": "none"}, "notes_on_the_results": {"notes": ["Aligned by the mean electrostatic potential, HSE06's valence-band top lies 0.90 eV below r²SCAN's, and its conduction-band bottom 0.15 eV above r²SCAN's, whose gap is 1.80 eV with the supercell's settings. These values leave out spin–orbit coupling, which hardly changes the ground state's gap. Unless it is said below, a deep level stays put while those edges move, so its depth changes by that edge's shift.", "With r²SCAN, VASP also relaxed the states that are stable or nearly so in a larger supercell, of 144 atoms whose images lie 13.5 Å apart, and corrected them likewise. That changed their energies by +0.01 eV at +1. The results include those changes, while the structures and any other state's energy are the first cell's. Counting from the valence-band top, the first cell alone gave (+1/0) shallow, about 0.025 eV from the conduction-band bottom by a hydrogen-like model.", "The level (+1/0) is shallow: no deeper state of its electron was found by a search that began in PBEsol, and a hydrogen-like model with a calculated band mass of 0.22 free-electron masses binds it by roughly 0.025 eV.", "At a charge of +1, it has 6 O at 1.89 Å, where Sn had 6 O at 2.06 Å.", "At a charge of −1 the extra electrons spread widely from each of the search's usual starting structures that settled in PBEsol, whose conduction band lies too low. So four distorted starting structures were relaxed again at a k-point where that band lies 1.65 eV higher. The lowest structure that kept those electrons localised was relaxed in r²SCAN at the usual k-point, and kept them there too.", "With the Fermi level at the valence-band top, the formation energy is 4.46 eV at a charge of −1. By these runs that charge is never stable, and in a larger cell the defect may not keep it.", "O₂ is taken as no richer than at 1000 K and 1 bar, and all else is at 0 K. With the Fermi level less than 1.77 eV above the valence-band top its energy is below zero, so it would form until it had pushed the Fermi level back.", "Only the nearest neighbours are listed, so longer bonds may be left out. HSE06 often makes so wide a gap too narrow, by a few tenths of an eV or, in the widest, by over 2 eV, so levels may lie further from one edge or both than is given, and one just inside the true gap may be missed. The edges' error also passes into the formation energies of charged states, and of those with a shallow or localised carrier.", "The functionals r²SCAN, HSE06 and DD-RSH-CAM agree that this defect can turn positive (a donor level), and that it is stable at a charge of +1 and 0. A level counts here however deep it is, and needn't dope the crystal. The one level that can be compared is (+1/0): r²SCAN, HSE06 and DD-RSH-CAM make it shallow by the same hydrogen-like model, and differ by under 1% of the gap. These results aren't independent: each hybrid starts from r²SCAN's structures and spins and tries no other charge, and r²SCAN takes HSE06's band edges.", "Across a series of dopants on Sn's site in this crystal, r²SCAN, HSE06 and DD-RSH-CAM only partly agree on the trend of the levels that all three give as values. Among 12 dopants, 15 pairs of those levels have the same charges and lie at least 5% of the gap apart in some functional, and all three put 10 of these pairs in the same order. That leaves out any level that one of them doesn't settle, on which they may agree less. On whether a dopant can turn positive, negative, both or neither anywhere in the gap, they agree for 8 of the 12 whose stable charges all three give."]}, "run_times": {"this_property": ["Our DFT code, r²SCAN single point (6 atoms, 175 k-points): 2 s on 4 vCPUs (AMD EPYC).", "Our DFT code, HSE06 single point (6 atoms, 175 k-points): 9 s on 16 vCPUs (AMD EPYC).", "Our DFT code, r²SCAN single point with band energies (6 atoms, 250 k-points, bands at 4 k-points): 5 s on 4 vCPUs (AMD EPYC).", "Our DFT code, r²SCAN DFPT Γ-point phonons, permittivity and Born charges with their ground state (6 atoms, 192 k-points, further k-points of its own for the field's response): 4 s on one H100 GPU.", "pydefect, finite-size charge corrections, 12 runs: 1 to 3 s each on 4 vCPUs (AMD EPYC), summing to 31 s.", "Its runs, timed or not, include those on the perfect crystal, and any on an element, but not those behind its hull of competing phases."]}}